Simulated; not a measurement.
{"formula": "Ca2ZnSi3", "space_group": "Fmmm", "property": "plasma frequency and Fermi velocity", "method": {"name": "r²SCAN", "program": "The DFT code and BoltzTraP2 26.3.1", "known_error": "In our tests on 28 metals, its plasma frequencies missed the measured ones by 13% in the median and were mostly too high, most of all in the magnets Fe and FeSn, at 1.7 and 2.6 times the measured."}, "notes": ["BoltzTraP2 interpolated the bands from 381 irreducible k-points. The sums over the Fermi surface are at 300 K, without spin–orbit coupling. The plasma frequency is Drude's, unscreened. All electrons are taken to have one mean free path λ, which isn't calculated. Correlations that make electrons heavier are left out."], "caution": "The crystal's structure or ground state is in some doubt; see the notes after the results.", "values": {"plasma_frequency_eV": 3.62, "rms_fermi_velocity_1e5_m_per_s": 5.68, "resistivity_times_mean_free_path_1e-16_ohm_m2": 22.5, "lowest_plasma_frequency_eV": 2.35, "highest_plasma_frequency_eV": 4.31, "resistivity_times_mean_free_path_along_best_axis_1e-16_ohm_m2": 16.9, "resistivity_times_mean_free_path_along_worst_axis_1e-16_ohm_m2": 43.6}, "structure": {"cell": {"a": 8.11, "b": 8.718, "c": 14.036}, "sites": [["Ca", "8f", 0.25, 0.25, 0.25], ["Ca", "8h", 0, 0.2449, 0], ["Zn", "8i", 0, 0, 0.3336], ["Si", "8i", 0, 0, 0.1659], ["Si", "16n", 0.2491, 0, 0.4169]], "relaxed_in": "r²SCAN", "starting_structure": "a calculated one, made by putting other elements into a structure from the Materials Project or the Crystallography Open Database and relaxing it with the learned potential PET-OMat"}, "ground_state": {"method": "r²SCAN", "program": "dft", "energy_above_hull_meV_per_atom": 0, "magnetic_order": "none"}, "notes_on_the_results": {"notes": ["The plasma frequency is 4.31 eV along a, 3.91 along c and 2.35 along b, with a root mean square of 3.62. On their own k-mesh, these sums have 0.32 states per eV and atom at the Fermi level.", "The resistivity times λ is 16.9 × 10⁻¹⁶ Ω m² along a, 19.6 along c and 43.6 along b, with a harmonic mean of 22.5.", "The remaining notes are on the crystal's structure and ground state.", "Learned potentials relaxed some other structures of this formula and put them higher, and DFT didn't calculate them, so one may still be lower."]}, "run_times": {"this_property": ["r²SCAN single point with band energies, 5 runs (12 atoms, 192 k-points): from 12 s (bands at 62 k-points) to 34 s (bands at 381 k-points) on 16 vCPUs (AMD EPYC), summing to 1.8 min.", "BoltzTraP2, band interpolation and Boltzmann transport, 3 runs (12 atoms, 5 bands): from 3 s (62 irreducible k-points) to 5 s (381 irreducible k-points) on 4 vCPUs (Intel Xeon), summing to 12 s.", "Together these used 29 vCPU-minutes."]}}